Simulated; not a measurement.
{"formula": "BaV2TeO8", "space_group": "P2_1/c", "property": "Bader charges", "method": {"name": "r²SCAN, with Bader's analysis of the density", "program": "our DFT code", "known_error": "In our tests on over 100 crystals, our DFT code's and VASP's mean charges of an element differed by 0.01 e in the median, and by about 0.3 e at most, in perchlorates, where our DFT code's match a calculation with all the electrons."}, "notes": ["Sites are numbered by element in the order of the structure's list, and are given only where an element's atoms differ by 0.05 e or more.", "A Bader charge is not an oxidation state: in a salt it's usually smaller, and in an alloy it also counts how the atoms share the space.", "Our own script averages the atoms' charges, and gives any maximum of the density on a bond between two like atoms of a non-metal or metalloid to those atoms.", "The values leave out spin–orbit coupling.", "The remaining notes are on the crystal's structure and ground state.", "In our tests on thirteen oxides of pentavalent V, the gap in r²SCAN was from 13% narrower than the measured one to 30% wider, and more often wider."], "structure": {"cell": {"a": 9.675, "b": 5.625, "c": 14.302, "beta": 111.8}, "sites": [["Ba", "4e", 0.2533, 0.1867, 0.161], ["V", "4e", 0.0185, 0.1508, 0.3649], ["V", "4e", 0.494, 0.1595, 0.4124], ["Te", "4e", 0.2161, 0.6666, 0.4079], ["O", "4e", 0.0674, 0.1277, 0.2662], ["O", "4e", 0.0749, 0.6202, 0.937], ["O", "4e", 0.1043, 0.0994, 0.941], ["O", "4e", 0.1638, 0.6712, 0.1733], ["O", "4e", 0.3457, 0.6126, 0.5439], ["O", "4e", 0.3626, 0.1372, 0.8595], ["O", "4e", 0.3737, 0.543, 0.9543], ["O", "4e", 0.487, -0.0103, 0.6807]], "relaxed_in": "r²SCAN", "starting_structure": "a measured one from the Crystallography Open Database"}, "values": {"mean_charges_e": {"Ba": 1.71, "V": 2.25, "Te": 2.5, "O": -1.09}, "charges_of_unlike_sites_e": {"O1": -1.01, "O2": -1.17, "O3": -1.18, "O4": -1.0, "O5": -1.2, "O6": -1.0, "O7": -1.19, "O8": -0.97}, "mean_basin_volumes_Å3": {"Ba": 25.4, "V": 7.3, "Te": 15.6, "O": 15.7}}, "ground_state": {"method": "r²SCAN", "program": "our DFT code", "energy_above_hull_meV_per_atom": 3, "magnetic_order": "none"}, "run_times": {"this_property": ["Our DFT code, r²SCAN single point with Bader charges (48 atoms, 60 k-points): 45 s on 16 vCPUs (AMD EPYC)."]}}